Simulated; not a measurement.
{"formula": "Mg5Zn2", "space_group": "C2/c", "property": "plasma frequency and Fermi velocity", "method": {"name": "r²SCAN", "program": "The DFT code and BoltzTraP2 26.3.1", "known_error": "In our tests on 28 metals, its plasma frequencies missed the measured ones by 13% in the median and were mostly too high, most of all in the magnets Fe and FeSn, at 1.7 and 2.6 times the measured."}, "notes": ["BoltzTraP2 interpolated the bands from 4554 irreducible k-points. The sums over the Fermi surface are at 300 K, without spin–orbit coupling. The plasma frequency is Drude's, unscreened. All electrons are taken to have one mean free path λ, which isn't calculated. Correlations that make electrons heavier are left out."], "structure": {"cell": {"a": 14.239, "b": 5.245, "c": 7.697, "beta": 99.54}, "sites": [["Mg", "4e", 0, 0.1688, 0.25], ["Mg", "8f", 0.0988, 0.339, 0.9308], ["Mg", "8f", 0.2158, 0.1321, 0.3182], ["Zn", "8f", 0.1017, 0.1812, 0.5838]], "relaxed_in": "r²SCAN", "starting_structure": "a calculated one from the Alexandria database"}, "values": {"plasma_frequency_eV": 5.07, "rms_fermi_velocity_1e5_m_per_s": 7.59, "resistivity_times_mean_free_path_1e-16_ohm_m2": 15.8, "lowest_plasma_frequency_eV": 4.81, "highest_plasma_frequency_eV": 5.38, "resistivity_times_mean_free_path_along_best_axis_1e-16_ohm_m2": 14.4, "resistivity_times_mean_free_path_along_worst_axis_1e-16_ohm_m2": 17.1}, "ground_state": {"method": "r²SCAN", "program": "dft", "energy_above_hull_meV_per_atom": 37, "magnetic_order": "none"}, "notes_on_the_results": {"notes": ["The plasma frequency is 5.38 eV at 4° from a, 5.00 along b and 4.81 at 4° from the normal to the ab plane, with a root mean square of 5.07. On their own k-mesh, these sums have 0.35 states per eV and atom at the Fermi level.", "The resistivity times λ is 14.4 × 10⁻¹⁶ Ω m² along a, 16.0 along b and 17.1 normal to the ab plane, with a harmonic mean of 15.8."]}, "run_times": {"this_property": ["r²SCAN single point with band energies, 11 runs (14 atoms, 160 k-points): from 9 s (bands at 82 k-points) to 49 s (bands at 1,518 k-points) on 16 vCPUs (AMD EPYC), summing to 5.1 min.", "BoltzTraP2, band interpolation and Boltzmann transport, 4 runs (14 atoms): from 4 s (7 bands, 82 irreducible k-points) to 15 s (8 bands, 1,652 irreducible k-points) on 4 vCPUs (AMD EPYC), summing to 33 s.", "BoltzTraP2, band interpolation and Boltzmann transport (14 atoms, 8 bands, 4,554 irreducible k-points): 60 s on 32 vCPUs (AMD EPYC).", "Together these used 1.9 vCPU-hours."]}}